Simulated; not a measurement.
{"title": "First ligand exchange, on α-cristobalite SiO₂(101) with 4.9 single silanols per nm²: SiMeCl₃ binds at O–H and loses Cl as HCl, helped by one NMe₃ from the gas, which leaves bound to the hydrogen halide", "sort": "first ligand exchange", "process": "Steps of this sort occur in a precursor's half-cycle of atomic layer deposition. These molecules and this surface are one of many combinations that were calculated for comparison, and need not be a working process.", "equation": "O–H* + SiMeCl₃ + NMe₃ → O–SiMeCl₂* + NMe₃·HCl", "notation": "A star marks what is bound to the surface. Me is methyl. Energies from the gas include the helping molecule's own adsorption.", "surface": "α-cristobalite SiO₂(101) with 4.9 single silanols per nm²", "molecules": ["SiMeCl₃, trichloro(methyl)silane", "NMe₃, trimethylamine"], "series": [{"series": "on α-cristobalite SiO₂(101) with 4.9 single silanols per nm²: a precursor of Si binds at O–H and loses Cl as HCl, helped by one NMe₃ from the gas, which leaves bound to the hydrogen halide", "what_changes": "the rest of the precursor", "here": "SiMeCl₃"}, {"series": "on α-cristobalite SiO₂(101) with 4.9 single silanols per nm²: SiMeCl₃ binds at O–H and loses Cl as HCl, with or without a helper, whose own adsorption counts in energies from the gas", "what_changes": "the helping molecule", "here": "one NMe₃ from the gas, which leaves bound to the hydrogen halide"}], "method": {"slab": "The slab was cut from the bulk crystal, with two sheets of tetrahedra. Its lowest layers are held at the bulk's places, and their cut bonds are capped with H. Its top was annealed with the learned potential PET-MAD-S 1.6, and r²SCAN+rVV10 then chose among several forms. The cell has r²SCAN+rVV10's own lattice constants. For this record DFT relaxed all but the 40 held atoms of the slab's 112 (Si₃₂H₁₆O₆₄), in a periodic cell of 12.86 by 12.86 Å at 99° (1.63 nm²) that is 25 Å high. Any DFT that went into making the slab beforehand, as for its lattice constants, was done in our DFT code, another plane-wave PAW code.", "dft": "Plane-wave PAW DFT in VASP 6.6.1, with a cutoff of 500 eV, the Γ point alone, Gaussian smearing of 0.01 eV and a dipole correction. Each gas is one molecule in a box, at the same cutoff. The PAW datasets are VASP's C_GW_new, Cl_h, H_GW, N_GW_new, O_GW_new and Si, whose projectors are applied in real space on slabs. Structures were converged on r²SCAN+rVV10's own forces, to 0.03 eV/Å unless a doubt says otherwise, by our optimiser, in which a learned potential only chooses the next point. Each energy is then a single point from a fresh start, with its total moment held at a whole number. Where a closed shell on a slab had orbitals that polarise easily, or a narrow gap, a start with opposed moments was tried too, and a triplet if that won, if the gap was narrow or, in r²SCAN+rVV10, if one atom had filled and empty levels close together. A molecule with a small gap was tried at other total moments. Other methods began from r²SCAN+rVV10's moments, and on a slab kept an open shell's total. The lowest state is given, and that search can miss a lower one. The values in HSE06-D3(BJ), rev-vdW-DF2 and RPBE are such single points on r²SCAN+rVV10's structures, and not those methods' own minima or saddles. RPBE has no dispersion term, so can put a state that dispersion binds, as it does a large adsorbed molecule, far too high. Short launches in RPBE start each run, seed its spins, and print the charges of r²SCAN+rVV10's orbitals, which they then hold still. Their energies and forces, of which VASP can warn, aren't used.", "search": "Paths were searched with the potential PET-MAD (PET-MAD-S 1.6, learned from r²SCAN without spin), with D3(BJ) added. From 4 choices of reacting atoms it relaxed 224 poses with the bonds half made, tried to climb from 32 of them to saddles, and drove the bonds from 20 other starts, and found 16 paths, repeats included. A second learned potential made 163 further searches for saddles and relaxed 200 poses of the adsorbed gas. The path that is given began as the second potential's proposal. 9 of the lowest paths were then tried in DFT. The record gives one that runs downhill from the gas if there is one, and otherwise the lowest, preferring those without side reactions. Each saddle has a negative curvature in DFT, and was followed down on both sides. A lower path, or another reaction altogether, may exist. Any barrier between the gas and the path's start wasn't searched for in DFT.", "clusters": "A value “on a cluster” is the slab's in HSE06-D3(BJ), plus the named method's less HSE06-D3(BJ)'s on C4H20Cl3NO2Si3, which is cut from each structure around the reacting atoms, with H on its 6 cut bonds. A gas is its own cluster. Those runs are PySCF's, all-electron and scalar-relativistic (X2C), with density fitting and no counterpoise correction. The functionals are in x2c-TZVPPall with added diffuse functions, and the VV10 and rVV10 terms are evaluated on densities that were converged without them. Whatever the cluster leaves out, such as most of a molecule's binding by dispersion, stays the hybrid's. As a test of the cut, the change from r²SCAN+rVV10 to HSE06-D3(BJ) in the barrier differs by 0.04 eV between cluster and slab, or 5% of that value. In six other cases, ωB97M-V's values on a cluster lay a mean 0.07 eV (6%) from its values on the whole slab in our DFT code, mostly binding more, and 0.19 eV (25%) for one adsorption.", "zero_point_terms": "They are harmonic, from the vibrations of 14 atoms at and around the reacting bonds, with all the others held. Each is for r²SCAN+rVV10's own states, and needn't suit a method whose value is between others. None is given for a value whose free molecule isn't wholly among those atoms. DFT's are from central differences of 0.03 Å, which soften the turning of an X–H, so that a free H₂'s or HF's reads up to about 200i cm⁻¹. "}, "known_errors": ["This sort of step missed our check against measurements. Against 4 measured apparent activation energies, of silanes with silica's OH and of water with Al–CH₃, with zero-point terms added, r²SCAN+rVV10 was off by 0.27 eV on average (31% of their mean size), and too low in 2. On the same structures the error was 0.26 eV (30%) in HSE06-D3(BJ), 0.28 eV (33%) in rev-vdW-DF2, 0.48 eV (56%) in RPBE. Of 5 differences over 0.3 eV between those cases, r²SCAN+rVV10 had the right sign in 3, and was off by 0.45 eV (55%) on average. One reference was measured in supercritical CO₂, and one is our slope through two measured rates. No barrier of a metal precursor, or on a nitride, was checked. As a rough test of energies, one molecule's ligand exchanges in r²SCAN+rVV10 released this share of a whole cycle's measured heat, which includes the film's condensation: 72% for Al₂O₃. These checks, and any counts of repeated searches, are from calculations in our DFT code, another code. On our DFT code's structures for 81 cases, VASP's barriers and energies differed from that code's by a mean 0.016 eV in r²SCAN+rVV10 (1.4% of their mean size), by 0.009 eV or less in HSE06-D3(BJ) and RPBE (under 1%), and by 0.031 eV in rev-vdW-DF2 (3%). In the 38 quickest of 64 cases that were repeated whole, r²SCAN+rVV10's values differed by a median 0.013 eV (1%). But three of those searches ended with another path or site, and had values up to fourfold, or 1.5 eV, apart.", "In 97 random steps of this kind, searched with one potential, a second search with twice the tries found a path more than 0.1 eV lower, or one with no barrier, in 16, where barriers averaged 0.9 eV. Three slower ones hadn't ended, and neither search can find a mechanism that wasn't among its routes.", "In our DFT code, a finer k-mesh moved barriers and reaction energies by under 0.01 eV on average (under 1%), and by 0.17 eV at most.", "Energies are electronic ones, extrapolated to no smearing, with no zero-point, thermal or entropy terms and no spin–orbit coupling. They hold for this slab and coverage, and the slab's size wasn't varied for this case."], "doubts": ["Some of these results are doubtful; see the notes after them."], "reacting_bonds": {"site_and_mechanism": "at an OH bonded to one Si, with that group's own hydrogen", "bonds_to_form": ["Si113–O105"], "bonds_to_break": ["O105–H109", "Si113–Cl119"], "pairs_that_the_search_drew_together": ["H109–N122", "H109–Cl119"]}, "outcome": "Two saddles were found on the path. The path's largest rise is from the path's end to the products apart.", "values": [{"quantity": "barrier"}, {"quantity": "saddle's energy from the gas"}, {"quantity": "reverse barrier, with further reactions"}, {"quantity": "largest rise, with further reactions"}, {"quantity": "adsorption energy", "definition": "The energy of the adsorbed complex less that of the reactants apart. It's negative where the gas binds, before it reacts. Only places near the reacting sites were searched.", "eV": {"r²SCAN+rVV10": -1.4, "HSE06-D3(BJ)": -1.48, "rev-vdW-DF2": -1.36, "RPBE": -0.15, "ωB97M-V on a cluster": -1.39}, "agreement": "The slab's 3 methods with dispersion agree on the sign, and span 0.12 eV, or 9% of r²SCAN+rVV10's value. RPBE, without dispersion, has the same sign as r²SCAN+rVV10."}, {"quantity": "reaction energy", "definition": "The energy of the products apart less that of the reactants apart. It's negative where the step releases energy. The surface after was relaxed from this path's end, and may not be in its lowest form.", "eV": {"r²SCAN+rVV10": -1.24, "HSE06-D3(BJ)": -1.26, "rev-vdW-DF2": -1.11, "RPBE": -0.55, "ωB97M-V on a cluster": -1.2}, "agreement": "The slab's 3 methods with dispersion agree on the sign, and span 0.15 eV, or 12% of r²SCAN+rVV10's value. RPBE, without dispersion, has the same sign as r²SCAN+rVV10."}, {"quantity": "reaction energy to the lowest product found", "definition": "The same equation's energy, to the lowest product of a separate search over sites and conformers, which a learned potential proposed and DFT relaxed. No path to that product was calculated. This case's series take this value. Its route or site, before it relaxed: at an OH bonded to one Si, with that group's own hydrogen, with NMe₃ taking the proton. In it O98 is bonded to Si113 and Si74; Si113 is bonded to O98, C114, Cl118 and Cl120.", "eV": {"r²SCAN+rVV10": -1.31, "HSE06-D3(BJ)": -1.36, "rev-vdW-DF2": -1.19, "RPBE": -0.56}, "agreement": "The slab's 3 methods with dispersion agree on the sign, and span 0.17 eV, or 13% of r²SCAN+rVV10's value. RPBE, without dispersion, has the same sign as r²SCAN+rVV10."}, {"quantity": "reaction energy before anything leaves, with further reactions"}, {"quantity": "desorption energy of what leaves, with further reactions"}], "notes": ["HSE06-D3(BJ)'s exact exchange is on VASP's coarser grid (PRECFOCK = Fast). "], "states": {"about": "All of these are r²SCAN+rVV10's, unless a key names another method. An atom's number is its place in the cell, and a bonded neighbour is any atom within about 1.3 times the sum of the covalent radii, which at a saddle can be a mere contact. Energies count from the surface before the step, with any arriving gas far away. An imaginary wavenumber is from DFT's curvature along a direction that the optimiser's model gave, so its size is roughly a lower limit. Stiff vibrations are the harmonic ones above 1300 cm⁻¹, of the atoms around the reacting bonds alone. A slab's gap and edges are those of the whole thin slab at its k-points, surface states and underside included, so they aren't the material's own. Where a molecule has no bound empty level, its LUMO is a state of its box. The dipole is the whole cell's, and is positive where its positive end is on top. Bader's charges are from VASP's smooth valence density, in basins that critic2 found, and in tests lay up to 0.23 e from those of our DFT code (about 6% of Si's, and 10% of H's). ", "in_order": [{"state": "the surface before the step", "is": "a minimum", "lengths_Å": {"O105–H109": 0.96}, "stiff_vibrations_per_cm": [3696, 3772], "bonded_neighbours_Å": {"O105": "H109 0.96, Si81 1.63", "H109": "O105 0.96"}, "bader_charges_e": {"O105": -1.47, "H109": 0.68}, "gap_eV": {"r²SCAN+rVV10": 6.71, "HSE06-D3(BJ)": 7.75}, "band_edges_from_the_vacuum_eV": {"r²SCAN+rVV10": {"highest_filled": -8.31, "lowest_empty": -1.59}, "HSE06-D3(BJ)": {"highest_filled": -9.19, "lowest_empty": -1.44}}, "dipole_e_Å": -0.1}, {"state": "the first arriving gas", "is": "a molecule of SiCH₃Cl₃", "lengths_Å": {"Si113–Cl119": 2.04}, "bonded_neighbours_Å": {"Si113": "C114 1.84, Cl119 2.04, Cl120 2.04, Cl118 2.04", "Cl119": "Si113 2.04"}, "bader_charges_e": {"Si113": 2.86, "Cl119": -0.75}, "homo_lumo_gap_eV": {"r²SCAN+rVV10": 7.51, "HSE06-D3(BJ)": 8.06}}, {"state": "the second arriving gas", "is": "a molecule of C₃H₉N", "bonded_neighbours_Å": {"N122": "C124 1.45, C121 1.45, C123 1.45"}, "bader_charges_e": {"N122": -1.11}, "homo_lumo_gap_eV": {"r²SCAN+rVV10": 4.93, "HSE06-D3(BJ)": 5.36}}, {"state": "the adsorbed complex", "is": "a minimum off the path, the lowest that was found with the gas whole, which may lie at another site", "energy_eV": -1.4, "lengths_Å": {"Si113–Cl119": 2.03, "N122–H101": 1.52, "Cl120–H110": 2.38}, "stiff_vibrations_per_cm": [1400, 2051, 3683], "bonded_neighbours_Å": {"H101": "O97 1.06", "H110": "O106 0.97", "Si113": "C114 1.83, Cl119 2.03, Cl118 2.04, Cl120 2.06", "Cl119": "Si113 2.03", "Cl120": "Si113 2.06", "N122": "C124 1.46, C123 1.46, C121 1.47"}, "bader_charges_e": {"H101": 0.64, "H110": 0.68, "Si113": 2.84, "Cl119": -0.74, "Cl120": -0.73, "N122": -1.13, "sum over the atoms from the gas": 0.14}, "gap_eV": {"r²SCAN+rVV10": 5.21, "HSE06-D3(BJ)": 6.06}, "dipole_e_Å": 0.19}, {"state": "the path's start", "is": "a minimum", "energy_eV": -1.37, "lengths_Å": {"Si113–O105": 3.69, "O105–H109": 0.97, "Si113–Cl119": 2.06, "H109–N122": 3.98, "H109–Cl119": 4.14}}, {"state": "saddle 1", "is": "a saddle", "energy_eV": -0.61, "lengths_Å": {"Si113–O105": 1.98, "O105–H109": 0.98, "Si113–Cl119": 2.19, "H109–N122": 4.25, "H109–Cl119": 2.36}, "angles_deg": {"H109–O105–Si113": 109, "Cl119–Si113–O105": 81}, "stiff_vibrations_per_cm": [1400, 1979, 3482], "bonded_neighbours_Å": {"O105": "H109 0.98, Si81 1.70, Si113 1.98", "H109": "O105 0.98", "Si113": "C114 1.85, O105 1.98, Cl118 2.12, Cl120 2.13, Cl119 2.19", "Cl119": "Si113 2.19", "N122": "C124 1.46, C123 1.47, C121 1.47"}, "bader_charges_e": {"O105": -1.54, "H109": 0.71, "Si113": 2.83, "Cl119": -0.73, "N122": -1.13}, "gap_eV": {"r²SCAN+rVV10": 4.54, "HSE06-D3(BJ)": 5.5}, "dipole_e_Å": 0.23}, {"state": "intermediate 1", "is": "a minimum", "energy_eV": -0.62, "lengths_Å": {"Si113–O105": 1.88, "O105–H109": 0.99, "Si113–Cl119": 2.26, "H109–N122": 4.3, "H109–Cl119": 2.28}}, {"state": "saddle 2", "is": "a saddle", "energy_eV": -0.58, "lengths_Å": {"Si113–O105": 1.79, "O105–H109": 1.02, "Si113–Cl119": 2.55, "H109–N122": 4.51, "H109–Cl119": 1.94}, "angles_deg": {"H109–O105–Si113": 102, "Cl119–Si113–O105": 74}, "stiff_vibrations_per_cm": [1382, 2055, 2860], "bonded_neighbours_Å": {"O105": "H109 1.02, Si81 1.72, Si113 1.79", "H109": "O105 1.02", "Si113": "O105 1.79, C114 1.84, Cl118 2.07, Cl120 2.10, Cl119 2.55", "Cl119": "Si113 2.55", "N122": "C124 1.46, C123 1.46, C121 1.47"}, "bader_charges_e": {"O105": -1.59, "H109": 0.71, "Si113": 2.85, "Cl119": -0.7, "N122": -1.13}, "gap_eV": {"r²SCAN+rVV10": 4.88, "HSE06-D3(BJ)": 5.76}, "dipole_e_Å": 0.26}, {"state": "the path's end", "is": "a minimum", "energy_eV": -2.49, "lengths_Å": {"Si113–O105": 1.62, "O105–H109": 3.42, "Si113–Cl119": 3.74, "H109–N122": 2.95, "H109–Cl119": 1.92}, "stiff_vibrations_per_cm": [1504, 1517, 2736, 2967], "bonded_neighbours_Å": {"O105": "Si113 1.62, Si81 1.62", "H109": "O97 1.02", "Si113": "O105 1.62, C114 1.83, Cl118 2.06, Cl120 2.06", "Cl119": "none", "N122": "H101 1.05, C124 1.49, C121 1.49, C123 1.49"}, "bader_charges_e": {"O105": -1.62, "H109": 0.66, "Si113": 2.95, "Cl119": -0.76, "N122": -1.16}, "gap_eV": {"r²SCAN+rVV10": 5.11, "HSE06-D3(BJ)": 5.78}, "dipole_e_Å": 0.49, "other_bonds_since_the_reactants": "O97–H109 and H101–N122 formed, and O97–H101 parted"}, {"state": "the surface after the step", "is": "a minimum", "lengths_Å": {"Si113–O105": 1.6}, "stiff_vibrations_per_cm": [3832], "bonded_neighbours_Å": {"O105": "Si113 1.60, Si81 1.61", "Si113": "O105 1.60, C114 1.83, Cl120 2.04, Cl118 2.08"}, "bader_charges_e": {"O105": -1.63, "Si113": 2.95}, "gap_eV": {"r²SCAN+rVV10": 6.6, "HSE06-D3(BJ)": 7.62}, "band_edges_from_the_vacuum_eV": {"r²SCAN+rVV10": {"highest_filled": -8.04, "lowest_empty": -1.44}, "HSE06-D3(BJ)": {"highest_filled": -8.93, "lowest_empty": -1.31}}, "dipole_e_Å": 0.04}, {"state": "the leaving gas", "is": "a molecule of C₃H₁₀NCl", "lengths_Å": {"H109–N122": 1.2, "H109–Cl119": 1.62}, "stiff_vibrations_per_cm": [1309, 1423, 1424], "bonded_neighbours_Å": {"H109": "N122 1.20, Cl119 1.62", "Cl119": "H109 1.62", "N122": "H109 1.20, C124 1.47, C123 1.47, C121 1.47"}, "bader_charges_e": {"H109": 0.48, "Cl119": -0.73, "N122": -1.14}, "homo_lumo_gap_eV": {"r²SCAN+rVV10": 5.3, "HSE06-D3(BJ)": 5.58}}]}, "structures": {"about": "Positions in Å of the reacting groups and the atoms that hold them, with the vacuum along +z. The slab is periodic in its plane, so two bonded atoms may be printed a cell apart. The minima and saddles are r²SCAN+rVV10's.", "the path's start": "Si81 5.05 12.20 12.73; O97 5.13 8.24 13.77; H101 4.80 7.70 14.63; O105 4.79 11.41 14.14; H109 5.00 10.46 14.11; Si113 4.37 13.93 16.79; C114 5.84 12.86 17.02; H115 5.76 12.29 17.95; H116 6.74 13.48 17.07; H117 5.92 12.18 16.17; Cl118 4.09 15.15 18.41; Cl119 2.66 12.81 16.59; Cl120 4.54 15.10 15.14; C121 5.04 5.65 15.88; N122 4.34 6.94 15.84; C123 2.89 6.74 15.71; C124 4.66 7.76 17.00; H125 4.78 5.07 15.00; H126 6.12 5.82 15.89; H127 4.77 5.08 16.78; H128 2.40 7.71 15.60; H129 2.48 6.23 16.59; H130 2.68 6.14 14.82; H131 4.16 8.73 16.91; H132 5.74 7.93 17.04; H133 4.35 7.29 17.94", "saddle 1": "Si81 5.11 12.25 12.73; O97 5.27 8.15 13.81; H101 5.15 7.54 14.68; O105 4.88 11.49 14.24; H109 4.85 10.51 14.18; Si113 4.09 12.06 15.96; C114 5.51 11.80 17.11; H115 5.21 11.14 17.93; H116 5.83 12.76 17.53; H117 6.36 11.35 16.58; Cl118 2.39 12.71 17.04; Cl119 3.24 10.04 15.84; Cl120 4.36 14.01 15.15; C121 5.89 5.45 15.69; N122 5.02 6.62 15.88; C123 3.62 6.21 15.95; C124 5.42 7.35 17.09; H125 5.56 4.88 14.83; H126 6.92 5.77 15.53; H127 5.86 4.79 16.57; H128 2.99 7.09 16.07; H129 3.44 5.52 16.78; H130 3.34 5.71 15.01; H131 4.78 8.23 17.21; H132 6.45 7.68 16.99; H133 5.34 6.72 17.98", "saddle 2": "Si81 5.12 12.32 12.70; O97 5.36 8.04 13.84; H101 5.21 7.43 14.70; O105 4.84 11.70 14.29; H109 4.52 10.74 14.38; Si113 4.42 12.39 15.89; C114 5.56 11.84 17.23; H115 5.01 11.28 17.99; H116 6.05 12.71 17.68; H117 6.32 11.19 16.81; Cl118 2.50 12.96 16.39; Cl119 3.47 10.02 15.85; Cl120 5.11 14.30 15.36; C121 5.82 5.30 15.72; N122 5.06 6.54 15.92; C123 3.63 6.25 16.04; C124 5.56 7.26 17.09; H125 5.41 4.75 14.87; H126 6.87 5.53 15.51; H127 5.77 4.66 16.61; H128 3.08 7.18 16.17; H129 3.43 5.59 16.90; H130 3.28 5.76 15.13; H131 5.01 8.20 17.20; H132 6.62 7.48 16.95; H133 5.44 6.66 18.00", "the path's end": "Si81 5.11 12.34 12.81; O97 5.16 7.84 13.95; H101 4.92 6.60 15.15; O105 4.93 11.83 14.34; H109 4.46 8.45 14.38; Si113 4.81 12.44 15.83; C114 5.54 11.33 17.08; H115 4.99 10.38 17.05; H116 5.46 11.76 18.08; H117 6.59 11.15 16.85; Cl118 2.84 12.84 16.27; Cl119 3.07 9.14 15.51; Cl120 5.72 14.29 15.87; C121 5.56 4.74 15.81; N122 4.63 5.90 15.87; C123 3.23 5.52 15.53; C124 4.70 6.58 17.20; H125 5.44 4.24 14.85; H126 6.59 5.10 15.91; H127 5.32 4.05 16.62; H128 2.61 6.41 15.61; H129 2.90 4.74 16.22; H130 3.21 5.15 14.51; H131 4.06 7.46 17.16; H132 5.73 6.87 17.38; H133 4.37 5.87 17.96"}, "notes_on_the_results": {"doubts": ["By the path's end, O97–H109 and H101–N122 formed, and O97–H101 parted too. The equation doesn't show that, and the energies include it."]}, "run_times": ["search for the step's paths with the learned potential PET-MAD and D3(BJ) (133 atoms): 11,164 s on 16 vCPUs (AMD EPYC).", "first guesses at the step's saddles with the learned potential PET-MAD and D3(BJ) (133 atoms): 531 s on 16 vCPUs (AMD EPYC).", "searches for saddles and their ends with a learned potential, and not DFT, 3 runs (133 atoms): 23 to 515 s each on one shared H100.", "relaxations with a learned potential, and not DFT, 2 runs (118 to 133 atoms): 37 to 41 s each on one shared H100.", "checks of the proposed structures with the learned potential PET-MAD and D3(BJ), 2 runs (133 atoms): 74 to 812 s each on 8 vCPUs (AMD EPYC).", "search for the lowest product with the learned potential PET-MAD and D3(BJ) (133 atoms): 324 s on 16 vCPUs (Intel Xeon).", "single points of a molecule or a capped cluster in HSE06-D3(BJ), ωB97M-V, r²SCAN+rVV10, in a triple-zeta basis, in PySCF, 5 runs (8 to 18 atoms): 41 to 111 s each on 8 vCPUs (AMD EPYC).", "single points of a molecule or a capped cluster in HSE06-D3(BJ), ωB97M-V, r²SCAN+rVV10, in a triple-zeta basis, in PySCF, 4 runs (33 atoms): 275 to 339 s each on 16 vCPUs (AMD EPYC)."]}